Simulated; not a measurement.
{"formula": "ZrTiNi2", "space_group": "P2_1/m", "property": "relaxed structure and formation energy", "method": {"name": "r²SCAN", "program": "dft", "known_error": "On alloys and other crystals with few anions or none in our tests, it missed measured formation enthalpies by 0.05 eV per atom and volumes by 1.5% on average. Its competing phases and elements may have used any of our builds. Put on one zero, their energies agreed within 0.13 meV per atom in nine of ten, but about one magnetic run in fifty ended in another state."}, "notes": ["A learned potential took the relaxation's first steps, and DFT finished it. No distortion of lower symmetry was looked for, except any that an order of spins or orbitals brings, so the crystal may be unstable against one.", "The hull is built from a list of measured and predicted phases of these elements, in the same method. Most of those were relaxed by a learned potential and then loosely by DFT, which in a few left the potential's cell as it was.", "In our tests the cohesive energies of 22 transition metals missed by 0.4 eV per atom on average, and a compound carries its elements' errors in proportion.", "The states at the Fermi level are averaged over about 0.1 eV.", "A label such as Ni1 counts that element's sites, in the structure's order.", "The formation energy is relative to ω-Zr (lower in r²SCAN than its usual form), ω-Ti (lower in r²SCAN than its usual form) and ferromagnetic fcc Ni."], "caution": "Some of these results are doubtful; see the notes after them.", "structure": {"cell": {"a": 5.166, "b": 3.996, "c": 6.258, "beta": 111.38}, "sites": [["Zr", "2e", 0.2184, 0.25, 0.4172], ["Ti", "2e", 0.2232, 0.25, 0.9231], ["Ni", "2e", 0.6621, 0.25, 0.2706], ["Ni", "2e", 0.6744, 0.25, 0.827]], "relaxed_in": "r²SCAN", "before_relaxation": {"source": "a calculated one from the Alexandria database", "space_group": "P2_1/m", "cell": {"a": 5.176, "b": 4.049, "c": 6.354, "beta": 112.64}, "sites": [["Zr", "2e", 0.2177, 0.25, 0.4164], ["Ti", "2e", 0.2202, 0.25, 0.92], ["Ni", "2e", 0.6601, 0.25, 0.2699], ["Ni", "2e", 0.6753, 0.25, 0.8311]]}}, "values": {"formation_energy_eV_per_atom": -0.423, "energy_above_hull_meV_per_atom": 5, "cohesive_energy_eV_per_atom": 5.34, "band_gap_eV": 0.0, "states_at_fermi_level_per_eV_per_atom": 0.61, "unenhanced_sommerfeld_coefficient_mJ_per_K2_per_mol_of_atoms": 1.43, "density_g_per_cm3": 7.08, "volume_Å3_per_atom": 15.04, "magnetic_order": "none", "dimensions_of_bonding": 3, "is_polar": false, "nearest_neighbours_Å": {"Ti–Ni": 2.47, "Zr–Ni": 2.68}, "neighbours": {"Zr": "7 Ni at 2.68 to 2.78 Å, 4 Ti (1 at 3.10, 1 at 3.16 and 2 at 3.19 Å) and 4 Zr (2 at 3.37 and 2 at 3.44 Å)", "Ti": "7 Ni at 2.47 to 2.67 Å, 4 Zr (1 at 3.10, 1 at 3.16 and 2 at 3.19 Å) and 4 Ti (2 at 3.33 and 2 at 3.44 Å)", "Ni1": "3 Ti (1 at 2.50 and 2 at 2.52 Å), 3 Ni (2 at 2.57 and 1 at 2.80 Å) and 4 Zr (1 at 2.68, 2 at 2.70 and 1 at 2.76 Å)", "Ni2": "4 Ti (2 at 2.47, 1 at 2.61 and 1 at 2.67 Å), 3 Ni (2 at 2.57 and 1 at 2.80 Å) and 3 Zr (2 at 2.69 and 1 at 2.78 Å)"}, "lowest_mixture_of_other_formulas": [{"formula": "TiNi", "space_group": "Cmcm", "share_of_atoms": 0.5, "formation_energy_eV_per_atom": -0.4, "structure_is_from": "the Materials Project"}, {"formula": "ZrNi", "space_group": "Cmcm", "share_of_atoms": 0.5, "formation_energy_eV_per_atom": -0.456, "structure_is_from": "the Materials Project"}], "energy_above_that_mixture_meV_per_atom": 5}, "notes_on_the_results": {"notes": ["Learned potentials relaxed some other structures of this formula and put them higher, and DFT didn't calculate them, so one may still be lower. The nearest is in space group Amm2, and is estimated to lie about 35 meV per atom higher.", "The relaxed crystal is itself among the listed phases, one from Alexandria.", "No lower state came from starting with parallel or opposed spins."]}, "run_times": {"relaxation_and_ground_state": ["The learned potential PET-OMat, first guess at the structure, which DFT may not use (8 atoms): 9 s on 4 vCPUs (AMD EPYC).", "r²SCAN single point, 9 runs (8 atoms): from 12 s (288 k-points, light settings) to 32 s (270 k-points, spin-polarised, light settings) on 4 vCPUs (AMD EPYC), summing to 2.7 min.", "r²SCAN single point, 5 runs: from 10 s (8 atoms, 720 k-points) to 22 s (16 atoms, 144 k-points, spin-polarised, light settings) on 16 vCPUs (AMD EPYC), summing to 75 s.", "r²SCAN relaxation, 2 runs (8 atoms): 15 s (300 k-points, 8 steps) and 24 s (720 k-points, 7 steps) on 16 vCPUs (AMD EPYC).", "r²SCAN single point with band energies (8 atoms, 350 k-points, bands at 492 k-points): 14 s on 16 vCPUs (AMD EPYC).", "Together these used 45 vCPU-minutes."]}}